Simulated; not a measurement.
{"formula": "La6NiGe2S14", "space_group": "P3", "property": "relaxed structure and formation energy", "method": {"name": "r²SCAN", "program": "dft", "known_error": "On compounds other than oxides and halides in our tests, it missed measured formation enthalpies by 0.06 eV per atom and volumes by 1.6% on average. Its competing phases and elements may have used any of our builds. Put on one zero, their energies agreed within 0.13 meV per atom in nine of ten, but about one magnetic run in fifty ended in another state."}, "notes": ["A learned potential took the relaxation's first steps, and DFT finished it. No distortion of lower symmetry was looked for, except any that an order of spins or orbitals brings, so the crystal may be unstable against one.", "The hull is built from a list of measured and predicted phases of these elements, in the same method. Most of those were relaxed by a learned potential and then loosely by DFT, which in a few left the potential's cell as it was.", "In our tests the cohesive energies of 22 transition metals missed by 0.4 eV per atom on average, and a compound carries its elements' errors in proportion.", "A label such as La1 counts that element's sites, in the structure's order.", "Our list of phases has no other structure of this formula, so none was compared.", "r²SCAN can choose the wrong magnetic order, or give one to a crystal that really has none."], "caution": "Some of these results are doubtful; see the notes after them.", "structure": {"cell": {"a": 10.337, "c": 5.851}, "sites": [["La", "3d", 0.1253, 0.3553, 0], ["La", "3d", 0.3545, 0.2277, 0.5008], ["Ni", "1a", 0, 0, 0.2329], ["Ge", "1b", "1/3", "2/3", 0.5802], ["Ge", "1c", "2/3", "1/3", 0.0862], ["S", "1b", "1/3", "2/3", 0.2082], ["S", "1c", "2/3", "1/3", 0.7137], ["S", "3d", 0.0857, 0.2374, 0.4669], ["S", "3d", 0.1074, 0.5869, 0.7278], ["S", "3d", 0.2378, 0.155, 0.0029], ["S", "3d", 0.5226, 0.1071, 0.2328]], "relaxed_in": "r²SCAN", "before_relaxation": {"source": "a guess, made by putting other elements into another crystal's structure, and relaxing or resizing it with learned potentials", "space_group": "P3", "cell": {"a": 10.356, "c": 5.835}, "sites": [["La", "3d", 0.1235, 0.3552, 0], ["La", "3d", 0.3539, 0.2297, 0.4988], ["Ni", "1a", 0, 0, 0.2336], ["Ge", "1b", "1/3", "2/3", 0.5809], ["Ge", "1c", "2/3", "1/3", 0.0843], ["S", "1b", "1/3", "2/3", 0.2083], ["S", "1c", "2/3", "1/3", 0.7112], ["S", "3d", 0.0839, 0.2374, 0.4691], ["S", "3d", 0.1081, 0.5887, 0.7288], ["S", "3d", 0.2369, 0.1557, 0.0036], ["S", "3d", 0.5216, 0.1078, 0.232]]}}, "values": {"formation_energy_eV_per_atom": -1.844, "energy_above_hull_meV_per_atom": 0, "cohesive_energy_eV_per_atom": 5.21, "band_gap_eV": 1.67, "gap_is_direct": false, "least_direct_gap_eV": 1.91, "density_g_per_cm3": 4.56, "volume_Å3_per_atom": 23.54, "magnetic_order": "ferromagnetic", "kind_of_order_is_decided_in_this_method": false, "net_moment_μB_per_formula_unit": 2.0, "dimensions_of_bonding": 3, "is_polar": true, "nearest_neighbours_Å": {"Ge–S": 2.18, "Ni–S": 2.55, "La–S": 2.84}, "neighbours": {"La1 and La2": "8 S at 2.84 to 3.30 Å", "Ni": "6 S at 2.55 Å [NiS₆ octahedron, angles 85 to 95°]", "Ge1 and Ge2": "4 S at 2.18 to 2.23 Å [GeS₄ tetrahedron, angles 106 to 113°]", "S1, S2, S4 and S6": "1 Ge at 2.18 to 2.23 Å and 3 La at 2.94 to 3.10 Å", "S3": "1 Ni at 2.55 Å and 4 La (3 at 2.84 to 2.94 and 1 at 3.30 Å)", "S5": "1 Ni at 2.55 Å and 4 La at 2.84 to 3.12 Å"}, "shortest_distances_of_other_pairs_Å": {"La–Ni": 3.5, "La–Ge": 3.74}, "lowest_mixture_of_other_formulas": [{"formula": "La2GeS5", "space_group": "P2_1/c", "share_of_atoms": 0.696, "formation_energy_eV_per_atom": -1.771, "structure_is_from": "the Materials Project"}, {"formula": "La2S3", "space_group": "Pnma", "share_of_atoms": 0.217, "formation_energy_eV_per_atom": -2.517, "structure_is_from": "the Materials Project"}, {"formula": "NiS", "space_group": "P6_3/mmc", "share_of_atoms": 0.087, "formation_energy_eV_per_atom": -0.486}], "energy_above_that_mixture_meV_per_atom": -23}, "measured": ["Measured on La6NiGe2S14 (hexagonal, P63): density 4.626 g/cm³ (X-ray)."], "notes_on_the_results": {"notes": ["Another state ties with parallel spins, which are shown by convention.", "The lowest orders that were compared lie within 1 meV per magnetic atom of each other, so in this method the crystal would order only below about 10 K, if at all, unless other pairs of spins couple more strongly.", "Through its 8 S, each La shares faces with 2 La and 1 Ni, edges with 4 La and 1 Ge, and corners with 6 La, 1 Ni and 2 Ge. Through its 6 S, Ni shares faces with 6 La, and corners with 6 La. Through its 4 S, each Ge shares edges with 3 La, and corners with 6 La.", "The formation energy is relative to double hcp La, ferromagnetic fcc Ni, diamond Ge and orthorhombic S₈.", "The relaxed crystal is itself among the listed phases, one built by analogy with a form of Ho₆MnGe₂S₁₄.", "The magnetic order is undecided, since the lowest states are too close to rank with confidence.", "The gap depends on the order: in r²SCAN and on the same k-points, another state, with opposed spins and no net moment, has a gap that is 0.11 eV wider.", "The band gap runs from the top of the valence bands at M in the majority spin to the bottom of the conduction bands at L in the other. The least direct gap within one spin lies at Γ.", "Without a U, the gap in r²SCAN of a compound with moments on an open d shell can be several times too narrow."]}, "run_times": {"relaxation_and_ground_state": ["The learned potential PET-OMat, first guess at the structure, which DFT may not use (23 atoms): 9 s on 4 vCPUs (AMD EPYC).", "r²SCAN single point, 3 runs (23 atoms): from 15 s (16 k-points, light settings) to 42 s (24 k-points, spin-polarised) on 4 vCPUs (AMD EPYC), summing to 85 s.", "r²SCAN single point, 6 runs (spin-polarised): from 15 s (46 atoms, 2×2×2 k-mesh, light settings) to 2.5 min (46 atoms, 64 k-points) on 16 vCPUs (AMD EPYC), summing to 4.6 min.", "r²SCAN relaxation (23 atoms, 24 k-points, spin-polarised, 7 steps): 34 s on 16 vCPUs (AMD EPYC).", "r²SCAN single point with band energies, 3 runs (23 atoms, 128 k-points, spin-polarised): from 62 s (bands at 21 k-points) to 88 s (bands at 45 k-points) on 16 vCPUs (AMD EPYC), summing to 3.8 min.", "Together these used 2.5 vCPU-hours."]}}